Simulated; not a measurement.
{"formula": "KSn2Br5", "space_group": "I4/mcm", "property": "dielectric response", "method": {"name": "r²SCAN perturbation theory for the field, and r²SCAN+rVV10 finite displacements for the vibrations, at 0 K", "program": "dft", "known_error": "In our tests against measurements, in r²SCAN, electronic permittivities of main-group and closed-shell compounds were typically 4% too high (65 crystals)."}, "notes": ["The indices and the reflectance, at normal incidence, hold well below the gap and above the vibrations, and the polarisability is by Clausius and Mossotti's relation. A single permittivity is a mean over directions, and the single index and the reflectance follow from the mean electronic permittivity. The principal indices are listed lowest first, and the birefringence is their spread.", "Tensors have x along a and y in the plane of a and b, and a Born tensor is that of the atom at its site's listed position, with a row for each direction of the field. An element's sites are numbered in the structure's order.", "The listed frequencies are harmonic, at Γ and transverse, with each degenerate set given once. Stability away from Γ wasn't calculated.", "The values leave out spin–orbit coupling.", "The remaining notes are on the crystal's structure and ground state.", "The gap of a halide in r²SCAN+rVV10 is typically 25 to 35% too narrow, by our tests."], "caution": "Some of these results are doubtful; see the notes after them.", "values": {"static_permittivity": null, "electronic_permittivity": 4.79, "ionic_permittivity": null, "refractive_index": 2.19, "principal_refractive_indices": [1.99, 2.282, 2.282], "birefringence": 0.292, "reflectance_below_the_gap": 0.139, "electronic_polarisability_Å3_per_formula_unit": 32.8, "static_permittivity_tensor": null, "electronic_permittivity_tensor": [[5.21, 0, 0], [0, 5.21, 0], [0, 0, 3.96]], "born_charges_e": [{"site": "K", "mean": 1.36, "tensor": [[1.23, 0, 0], [0, 1.23, 0], [0, 0, 1.62]]}, {"site": "Sn", "mean": 3.45, "tensor": [[4.04, -0.23, 0], [-0.23, 4.04, 0], [0, 0, 2.25]]}, {"site": "Br1", "mean": -2.18, "tensor": [[-3.03, 0.35, 0], [-0.35, -3.03, 0], [0, 0, -0.47]]}, {"site": "Br2", "mean": -1.52, "tensor": [[-1.57, -0.23, -0.28], [-0.23, -1.57, -0.28], [-0.18, -0.18, -1.41]]}], "infrared_active_frequencies_cm-1": [17, 49, 71, 73, 86, 86, 89, 100, 124, 151, 164], "permittivity_that_each_adds": null, "other_optical_frequencies_cm-1": [37, 38, 44, 48, 53, 56, 59, 65, 74, 77, 77, 78, 87, 90, 92, 93, 105, 117, 131, 143, 148, 178], "highest_polar_longitudinal_frequency_cm-1": 187}, "structure": {"cell": {"a": 8.284, "c": 14.345}, "sites": [["K", "4a", 0, 0, 0.25], ["Sn", "8h", 0.1746, 0.6746, 0], ["Br", "4c", 0, 0, 0], ["Br", "16l", 0.162, 0.662, 0.3609]], "relaxed_in": "r²SCAN+rVV10", "starting_structure": "a calculated one from the Materials Project"}, "ground_state": {"method": "r²SCAN+rVV10", "program": "dft", "energy_above_hull_meV_per_atom": 0, "magnetic_order": "none"}, "notes_on_the_results": {"notes": ["The static permittivity is too unsure to count as a result. A polar vibration, at 17 cm⁻¹, is too near zero to tell whether the crystal would distort, since for such a vibration a real frequency under 20 cm⁻¹ can't be told from an imaginary one. As calculated, the static permittivity would be 276 in the plane of a and b and 8.68 along c, with a mean of 187. The polar vibrations' mean frequency, weighted by what each adds and taken over inverse squares, is only roughly 17 cm⁻¹.", "The lowest optical vibration's kinetic energy is 62% Sn and 37% Br, and the highest one's 54% Br and 46% Sn.", "The structure's symmetry forbids piezoelectricity."]}, "run_times": {"this_property": ["r²SCAN+rVV10 finite-difference Γ-point phonons with their ground state (16 atoms, 32 k-points): 42 s on 16 vCPUs (AMD EPYC).", "r²SCAN DFPT permittivity and Born charges with their ground state (16 atoms, 32 k-points, further k-points of its own for the field's response): 17 s on 16 vCPUs (AMD EPYC).", "Together these used 16 vCPU-minutes."]}}